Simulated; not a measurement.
{"formula": "TaWZn4", "space_group": "F-43m", "property": "relaxed structure and formation energy", "method": {"name": "r²SCAN", "program": "dft", "known_error": "On alloys and other crystals with few anions or none in our tests, it missed measured formation enthalpies by 0.05 eV per atom and volumes by 1.5% on average. Its competing phases and elements may have used any of our builds. Put on one zero, their energies agreed within 0.13 meV per atom in nine of ten, but about one magnetic run in fifty ended in another state."}, "notes": ["A learned potential took the relaxation's first steps, and DFT finished it. No distortion of lower symmetry was looked for, except any that an order of spins or orbitals brings, so the crystal may be unstable against one.", "The values with spin–orbit coupling rest on a further run, with no atom moved. All the others leave it out.", "The hull is built from a list of measured and predicted phases of these elements, in the same method. Most of those were relaxed by a learned potential and then loosely by DFT, which in a few left the potential's cell as it was.", "In our tests the cohesive energies of 22 transition metals missed by 0.4 eV per atom on average, and a compound carries its elements' errors in proportion.", "The states at the Fermi level are averaged over about 0.1 eV.", "The formation energy is relative to bcc Ta, bcc W and hcp Zn.", "Our list of phases has no other structure of this formula, so none was compared."], "structure": {"cell": {"a": 6.955}, "sites": [["Ta", "4a", 0, 0, 0], ["W", "4c", 0.25, 0.25, 0.25], ["Zn", "16e", 0.6246, 0.6246, 0.6246]], "relaxed_in": "r²SCAN", "before_relaxation": {"source": "a calculated one from the Alexandria database", "space_group": "F-43m", "cell": {"a": 7.026}, "sites": [["Ta", "4a", 0, 0, 0], ["W", "4c", 0.25, 0.25, 0.25], ["Zn", "16e", 0.6246, 0.6246, 0.6246]]}}, "values": {"formation_energy_eV_per_atom": -0.067, "energy_above_hull_meV_per_atom": 14, "cohesive_energy_eV_per_atom": 3.7, "band_gap_eV": 0.0, "states_at_fermi_level_per_eV_per_atom": 0.33, "unenhanced_sommerfeld_coefficient_mJ_per_K2_per_mol_of_atoms": 0.77, "density_g_per_cm3": 12.36, "volume_Å3_per_atom": 14.02, "magnetic_order": "none", "formation_energy_with_spin_orbit_eV_per_atom": -0.064, "band_gap_with_spin_orbit_eV": 0.0, "states_at_fermi_level_with_spin_orbit_per_eV_per_atom": 0.33, "dimensions_of_bonding": 3, "is_polar": false, "nearest_neighbours_Å": {"Zn–Zn": 2.45, "Ta–Zn": 2.88, "W–Zn": 2.88}, "neighbours": {"Ta": "12 Zn at 2.88 Å and 4 W at 3.01 Å", "W": "12 Zn at 2.88 Å and 4 Ta at 3.01 Å", "Zn": "6 Zn (3 at 2.45 and 3 at 2.47 Å), 3 W at 2.88 Å and 3 Ta at 2.88 Å [icosahedron]"}, "lowest_mixture_of_other_formulas": [{"formula": "TaZn2", "space_group": "P6_3/mmc", "share_of_atoms": 0.429, "formation_energy_eV_per_atom": -0.16, "structure_is_from": "the Materials Project"}, {"formula": "TaZn16", "space_group": "Cmcm", "share_of_atoms": 0.405, "formation_energy_eV_per_atom": -0.029, "structure_is_by_analogy": true}, {"formula": "W", "share_of_atoms": 0.167}], "energy_above_that_mixture_meV_per_atom": 14}, "notes_on_the_results": {"notes": ["No lower state came from starting with parallel or opposed spins."]}, "run_times": {"relaxation_and_ground_state": ["The learned potential PET-MAD, first guess at the structure, which DFT may not use (6 atoms): 16 s on 4 vCPUs (AMD EPYC).", "r²SCAN single point, 10 runs: from 5 s (6 atoms, 432 k-points, light settings) to 23 s (12 atoms, 256 k-points, spin-polarised, light settings) on 4 vCPUs (AMD EPYC), summing to 96 s.", "r²SCAN relaxation (6 atoms, 432 k-points, 5 steps): 7 s on 4 vCPUs (AMD EPYC).", "r²SCAN single point with band energies (6 atoms, 8×8×8 k-mesh, bands at 108 k-points): 13 s on 4 vCPUs (AMD EPYC).", "r²SCAN single point with density of states (6 atoms, 6×6×6 k-mesh, 12×12×12 k-mesh for the density of states): 8 s on 4 vCPUs (AMD EPYC).", "r²SCAN+SOC single point with density of states (6 atoms, 6×6×6 k-mesh, 12×12×12 k-mesh for the density of states): 5 s on 16 vCPUs (AMD EPYC).", "Together these used 11 vCPU-minutes."]}}